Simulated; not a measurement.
{"formula": "BaCu6P2", "space_group": "P4/mmm", "property": "relaxed structure and formation energy", "method": {"name": "r²SCAN", "program": "dft", "known_error": "On compounds other than oxides and halides in our tests, it missed measured formation enthalpies by 0.06 eV per atom and volumes by 1.6% on average. Its competing phases and elements may have used one too. Put on one zero, their energies agreed within 0.13 meV per atom in nine of ten, but about one magnetic run in fifty ended in another state."}, "notes": ["A learned potential took the relaxation's first steps, and DFT finished it. No distortion of lower symmetry was looked for, except any that an order of spins or orbitals brings, so the crystal may be unstable against one.", "The hull is built from a list of measured and predicted phases of these elements, in the same method. Most of those were relaxed by a learned potential and then loosely by DFT, which in a few left the potential's cell as it was.", "In our tests the cohesive energies of 22 transition metals missed by 0.4 eV per atom on average, and a compound carries its elements' errors in proportion.", "The states at the Fermi level are averaged over about 0.1 eV.", "A label such as Cu1 counts that element's sites, in the structure's order.", "The formation energy is relative to bcc Ba, fcc Cu and black P (measured enthalpies usually start from red P or else from white P, which lies higher).", "Our list of phases has no other structure of this formula, so none was compared."], "structure": {"cell": {"a": 4.054, "c": 8.765}, "sites": [["Ba", "1a", 0, 0, 0], ["Cu", "1b", 0, 0, 0.5], ["Cu", "1d", 0.5, 0.5, 0.5], ["Cu", "4i", 0, 0.5, 0.3319], ["P", "2h", 0.5, 0.5, 0.2111]], "relaxed_in": "r²SCAN", "before_relaxation": {"source": "a calculated one, made by putting other elements into a structure from the Materials Project or the Crystallography Open Database and relaxing it with the learned potential PET-OMat", "space_group": "P4/mmm", "cell": {"a": 4.096, "c": 8.713}, "sites": [["Ba", "1a", 0, 0, 0], ["Cu", "1b", 0, 0, 0.5], ["Cu", "1d", 0.5, 0.5, 0.5], ["Cu", "4i", 0, 0.5, 0.3283], ["P", "2h", 0.5, 0.5, 0.2061]]}}, "values": {"formation_energy_eV_per_atom": -0.38, "energy_above_hull_meV_per_atom": 2, "cohesive_energy_eV_per_atom": 3.95, "band_gap_eV": 0.0, "states_at_fermi_level_per_eV_per_atom": 0.29, "unenhanced_sommerfeld_coefficient_mJ_per_K2_per_mol_of_atoms": 0.68, "density_g_per_cm3": 6.69, "volume_Å3_per_atom": 16.01, "magnetic_order": "none", "dimensions_of_bonding": 3, "is_polar": false, "nearest_neighbours_Å": {"Cu–P": 2.29, "Cu–Cu": 2.51, "Ba–P": 3.41}, "neighbours": {"Ba": "8 P at 3.41 Å [BaP₈ cube]", "Cu1": "12 Cu (8 at 2.51 and 4 at 2.87 Å) [distorted cuboctahedron]", "Cu2": "12 Cu (8 at 2.51 and 4 at 2.87 Å) and 2 P at 2.53 Å", "Cu3": "2 P at 2.29 Å and 9 Cu (4 at 2.51, 4 at 2.87 and 1 at 2.95 Å)", "P": "5 Cu (4 at 2.29 and 1 at 2.53 Å) and 4 Ba at 3.41 Å"}, "shortest_distances_of_other_pairs_Å": {"Ba–Cu": 3.55}, "lowest_mixture_of_other_formulas": [{"formula": "BaCu4P2", "space_group": "Cmmm", "share_of_atoms": 0.778, "formation_energy_eV_per_atom": -0.491, "structure_is_from": "OQMD"}, {"formula": "Cu", "share_of_atoms": 0.222}], "energy_above_that_mixture_meV_per_atom": 2}, "notes_on_the_results": {"notes": ["Through its 8 P, Ba shares faces with 4 Ba, and edges with 4 Ba. That count leaves out Cu.", "The relaxed crystal is itself among the listed phases, one built by analogy.", "No lower state came from starting with parallel spins."]}, "run_times": {"relaxation_and_ground_state": ["The learned potential PET-MAD, first guess at the structure, which DFT may not use (9 atoms): 17 s on 4 vCPUs (AMD EPYC).", "r²SCAN single point, 5 runs (9 atoms): from 9 s (216 k-points, light settings) to 19 s (576 k-points) on 4 vCPUs (AMD EPYC), summing to 68 s.", "r²SCAN relaxation (9 atoms, 294 k-points, 5 steps): 18 s on 4 vCPUs (AMD EPYC).", "r²SCAN relaxation (9 atoms, 576 k-points, 4 steps): 14 s on 16 vCPUs (AMD EPYC).", "r²SCAN single point with band energies (9 atoms, 294 k-points, bands at 160 k-points): 12 s on 16 vCPUs (AMD EPYC).", "Together these used 14 vCPU-minutes."]}}